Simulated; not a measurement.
{"formula": "PtTi4S8", "space_group": "C2/m", "property": "band gap", "method": {"name": "HSE06, without phonons or spin–orbit coupling, but for the values that name the coupling", "program": "dft", "known_error": "In our tests HSE06 closed several narrow gaps, of up to 0.3 eV, and an optical one of 0.75 eV. A zero can also be false where the real crystal has a lower symmetry."}, "notes": ["The calculation keeps the crystal's symmetry, so it could miss a gap that needs orbitals or charges to order, or atoms to pair."], "values": {"band_gap_eV": 0.0, "band_gap_with_spin_orbit_eV": 0.0}, "structure": {"cell": {"a": 11.62, "b": 6.881, "c": 8.194, "beta": 133.85}, "sites": [["Pt", "2a", 0, 0, 0], ["Ti", "4h", 0, 0.2598, 0.5], ["Ti", "4i", 0.2606, 0, 0.0036], ["S", "4i", 0.0308, 0, 0.3284], ["S", "4i", 0.4592, 0, 0.6686], ["S", "8j", 0.212, 0.2477, 0.1713]], "relaxed_in": "r²SCAN", "starting_structure": "a guess, made by putting other elements into another crystal's structure, and relaxing or resizing it with learned potentials"}, "ground_state": {"method": "r²SCAN", "program": "dft", "energy_above_hull_meV_per_atom": 37, "band_gap_eV": 0.0, "band_gap_with_spin_orbit_eV": 0.0, "magnetic_order": "none"}, "notes_on_the_results": {"notes": ["When HSE06 is made self-consistent with spin–orbit coupling, there is still no gap."]}, "run_times": {"this_property": ["HSE06 single point with band energies (13 atoms, 4×4×4 k-mesh, bands at 6 k-points): 29 s on 16 vCPUs (AMD EPYC).", "HSE06 single point (13 atoms, 4×4×4 k-mesh): 18 s on 16 vCPUs (AMD EPYC).", "r²SCAN+SOC single point with band energies (13 atoms, 108 k-points, with a search for the band edges over many further k-points): 22 s on 16 vCPUs (AMD EPYC).", "HSE06+SOC single point with band energies (13 atoms, 4×4×4 k-mesh, bands at 3 k-points): 2.5 min on 32 vCPUs (AMD EPYC).", "Together these used 99 vCPU-minutes."]}}